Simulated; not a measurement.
{"step": "AlH3(N(CH3)3)* → AlH3* + N(CH3)3*", "covered_by": "Sc*, 12 in the cell, or 10.3 a nm²", "face": "Al₃Sc(111)", "about": "Part of a network of reactions for the thermal atomic layer deposition of Al3Sc on itself. The slab was cut from the crystal at rev-vdW-DF2's lattice (a = 4.094 Å), and is 7.3 Å thick, with its lowest 50% of atoms held and Al and Sc outermost. In rev-vdW-DF2 it had the lowest surface energy of 9 endings of 5 low-index faces that aren't polar, each in its smallest cell, at chemical potentials midway between those of the film's equilibria with its two neighbouring solids. In rev-vdW-DF2's tests of this slab with Cl, CO and an adatom, a finer k-mesh than the energies' moved an energy of adsorption by up to 0.03 eV (2.3%), a wider cell (where the site was the same) by 0.04 eV (2.8%), and more held layers by 0.11 eV (7.6%), where the percentages are of those energies' mean size.", "method": "Plane-wave PAW DFT in our DFT code. rev-vdW-DF2 made the structures and vibrations, from starts that learned potentials proposed, and r²SCAN+rVV10, optB88-vdW and RPBE are single points on those structures. optB88-vdW is close kin to rev-vdW-DF2, so their agreement shows little. RPBE has no dispersion, so it binds large fragments too weakly, to the slab and to each other. A star marks what is adsorbed. Energies are electronic, with no zero-point energy unless they say so. PET-MAD ran with D3 dispersion. The slab is Al48Sc16, with its lowest 32 atoms held, in a cell of 1.16 nm² by 27.5 Å, with a dipole correction. Its k-mesh is 2×2 shifted for structures and 3×3 shifted for energies, which are extrapolated from a Gaussian smearing of 0.2 eV. Each energy had a search for lower electronic states. rev-vdW-DF2's also tested for a magnet, and the other methods have spin only where it found one. But r²SCAN+rVV10, which favours magnets, was tried with spin on this layer in any case. In a bond or a structure the slab's atoms are marked (s) and the layer's (l), and z is from the slab's highest atom under the layer alone. Atoms count as bonded within 1.22 times the sum of their covalent radii plus 0.1 Å, and hollows of different stacking aren't told apart. Wavenumbers are with the slab held still, so by the reduced mass the stretch of a bond to one of its atoms is too low, by up to about half where that atom is much the lighter. The layer is held still too, so the stretch of a heavy atom's bond to one of its light atoms can be several times too low. The layer serves as the surface. Its atoms stay near their places in the lowest arrangement found in which all touch the slab, and none of the slab's moves by over about 1.8 Å. Each energy is taken against that layer alone. Whatever the equation names is added to the whole layer. Whether such a layer would form, or last at a process's temperature, isn't tested here. Each reactant and product is at its lowest found, in a cell of its own with the whole layer.", "the_layer_alone_in_rev-vdW-DF2": {"copies_by_their_bonds": {"Sc to 3 Al": 8, "Sc to 1 Sc": 4}, "contacts_of_bonding_length_between_copies": {"Sc–Sc": 36}}, "search": "The learned potential PET-MAD began 18 scans and 40 guesses with the bonds half made, and refined the lowest. DFT tried 1 of its lowest paths, and a lower one may exist. Moves between sites are taken to be faster than the step.", "known_errors": ["Against 15 barriers of small molecules on Ru, Rh, Ir and NiAl, derived from measurements (three are those of functionals that match molecular beams, one of them RPBE), the mean absolute error was 0.41 eV (46% of the mean size) in rev-vdW-DF2, 0.50 (55%) in r²SCAN+rVV10, 0.35 (39%) in optB88-vdW and 0.16 (18%) in RPBE. On average rev-vdW-DF2 put the 7 from the gas 0.56 eV (77%) too low, the 5 splittings on the surface 0.29 eV (31%) too low and the 3 recombinations 0.28 eV (22%) too high. In rev-vdW-DF2, 29 differences between them of over 0.2 eV (0.87 on average) were 58% off, and 86% had the right sign. So rev-vdW-DF2 missed our pass mark (0.2 eV and 25%, with differences under 50% off and 85% right in sign). RPBE met it. Trends between faces are barely tested. No measured case had a halogen, a precursor or a large ligand, or was on Mo or a silicide.", "In all 26 whole reactions that were checked against tabulated enthalpies (of metal halides, carbonyls and RuO₄), all four methods put the way from the gaseous precursor to the film too far uphill, by a mean 1.6 to 1.9 eV a molecule (47% to 57% of the mean size). Their spread doesn't show this error, and how it's shared among the steps is unknown.", "That check is of clean faces. Among spectators only two values were checked, water's binding among O on Ru and CO's barrier to burning among O on Rh (with 0.44 of a layer, against the measured 0.5), and the mean absolute error was 0.18 eV (20% of the mean size) in rev-vdW-DF2, 0.33 (37%) in r²SCAN+rVV10, 0.18 (21%) in optB88-vdW and 0.27 (30%) in RPBE. These are too few for a pass.", "A lower arrangement may exist. A fragment that is no step's reactant has seldom had such a start.", "Of 161 random states and tops on covered faces, a search twice as long from another seed found one lower by over 0.1 eV for 29 (18%), by 1.12 eV at most, and only a higher one for 25. It found one for 1 of the 2 that had none.", "In 14 random cases with no spin in the narrower cells, VASP's r²SCAN+rVV10 gave the saddles' heights over their two ends within 0.008 eV of this program's on average (1.0% of their mean size), and 0.04 eV at worst."], "outcome": "The top is a saddle that was converged on DFT's forces, with a negative curvature along its mode. DFT relaxations from its two sides gave the structures before and after it. Those could stop at 0.05 eV/Å, so either may be a shelf and no true minimum.", "top_above_the_reactants_eV": {"covered": {"rev-vdW-DF2": 0.55, "r²SCAN+rVV10": 0.6, "optB88-vdW": 0.55, "RPBE": 0.52, "range": "0.08 eV, 14% of their mean size (0.05 eV without RPBE)"}}, "top_above_the_free_molecule_eV": {"covered": {"rev-vdW-DF2": -2.17, "r²SCAN+rVV10": -2.33, "optB88-vdW": -2.18, "RPBE": -1.36, "range": "0.97 eV, 48% of their mean size (0.16 eV without RPBE)", "signs": "agree"}, "clean": {"rev-vdW-DF2": -0.85, "r²SCAN+rVV10": -0.86, "optB88-vdW": -0.87, "RPBE": -0.18}}, "rise_of_the_top_from_the_clean_face_eV": {"rev-vdW-DF2": -1.32, "r²SCAN+rVV10": -1.46, "optB88-vdW": -1.31, "RPBE": -1.18, "range": "0.28 eV, 21% of their mean size (0.15 eV without RPBE)", "signs": "agree"}, "rates": {"about": "By transition-state theory, at kT/h over the highest in free energy of the top and the two sides, with no tunnelling, diffusion or count of equivalent paths. Where two fragments meet, a constant is per site, and is to be multiplied by both coverages. The adsorbate's atoms vibrate harmonically on a rigid slab, with imaginary modes and those under 50 cm⁻¹ raised to that, which understates the entropy of what is loosely bound. They leave out the layer's own vibrations and the entropy of its arrangements. The products apart have no energy here, so no rise to them is counted.", "°C": [200, 300, 400], "forward": {"rev-vdW-DF2_zero_point_change_to_the_top_eV": -0.09, "rev-vdW-DF2_prefactor_over_the_top_at_300_°C_per_s": "5.0e+13", "log10_rate_constant_per_s": {"rev-vdW-DF2": [8.7, 9.6, 10.3], "r²SCAN+rVV10": [8.2, 9.2, 10.0], "optB88-vdW": [8.8, 9.7, 10.4], "RPBE": [9.0, 9.9, 10.5], "range": [0.8, 0.7, 0.5], "range_without_RPBE": [0.6, 0.5, 0.4]}}, "from_the_gas": {"about": "Of an ideal gas that is trapped at every collision, and then either leaves or takes this step, on 15 sites a nm².", "collisions_per_site_and_s_at_10_Pa": [8600.0, 7800.0, 7200.0], "log10_chance_per_collision": {"rev-vdW-DF2": [0.0, 0.0, 0.0], "r²SCAN+rVV10": [0.0, 0.0, 0.0], "optB88-vdW": [0.0, 0.0, 0.0], "RPBE": [0.0, 0.0, 0.0], "range": [0.0, 0.0, 0.0], "range_without_RPBE": [0.0, 0.0, 0.0]}}}, "in_rev-vdW-DF2": {"apart": {"AlH3(N(CH3)3)*": "Al to 4 Sc; H to 1 Sc; H to 3 Sc; H to 2 Sc"}, "along_the_path": {"before": {"eV_against_the_top_on_the_structures_mesh": -0.54, "parting_Al1–N6_Å": 2.12, "bonded": "Al to 4 Sc; H to 1 Sc; H to 3 Sc; H to 2 Sc"}, "top": {"eV_against_the_top_on_the_structures_mesh": 0.0, "parting_Al1–N6_Å": 2.82, "bonded": "Al to 4 Sc; C to 1 Sc; H to 1 Sc; H to 3 Sc; H to 2 Sc"}, "after": {"eV_against_the_top_on_the_structures_mesh": -1.7, "parting_Al1–N6_Å": 5.16, "bonded": "Al to 4 Sc; N to 1 Sc; H to 1 Sc; H to 3 Sc (×2)"}}, "at_the_top": {"bonds_to_the_slab_Å": {"Al1–Sc(l)": [2.67, 2.93, 2.98, 3.0], "C7–Sc(l)": [2.79], "H15–Sc(l)": [2.17], "H16–Sc(l)": [1.97, 2.0, 2.03], "H17–Sc(l)": [2.03, 2.04]}, "own_bonds_Å": {"C2–N6": 1.47, "N6–C7": 1.46, "N6–C11": 1.47, "Al1–H15": 1.73, "Al1–H16": 1.84}, "bader_charge_e": -1.95, "bader_charges_e": {"Al1": 0.68, "C2": 0.31, "N6": -1.01, "C7": 0.24, "C11": 0.31}, "work_function_eV": {"the_layer_alone": 3.72, "with_it": 2.9}, "wavenumbers_cm-1": "122i 64i 48 58 90 97 124 156 186 249 262 280 308 329 398 408 416 756 802 956 964 1002 1010 1029 1060 1075 1084 1178 1189 1237 1244 1283 1366 1373 1394 1422 1429 1430 1432 1450 1453 1466 2809 2866 2869 2876 2885 2980 2984 3018 3026", "structure_Å": "Al1 0.00 0.00 4.41; C2 1.33 -1.39 7.06; H3 1.29 -2.34 6.52; H4 0.31 -1.03 7.23; H5 1.82 -1.56 8.05; N6 2.08 -0.40 6.27; C7 3.43 -0.89 6.02; H8 4.00 -1.07 6.96; H9 3.41 -1.85 5.47; H10 4.02 -0.14 5.44; C11 2.12 0.91 6.93; H12 2.63 1.63 6.28; H13 1.09 1.27 7.10; H14 2.64 0.84 7.91; H15 -1.31 -0.99 4.93; H16 -0.82 -0.40 2.81; H17 1.10 -1.72 4.03; Sc(l) 0.00 1.28 2.07; Sc(l) 0.04 -2.18 2.35; Sc(l) -2.71 -0.57 3.32; Sc(l) 2.67 -0.61 3.36"}}, "notes": ["Past the top further bonds part, to give AlH* + N(CH3)3* + 2 H*, so the path doesn't end at the equation's products."], "doubts": ["Some of these results are doubtful; see the notes after them."], "notes_on_the_results": {"doubts": ["AlH3(N(CH3)3)* has a moment in r²SCAN+rVV10 that differs from rev-vdW-DF2's by over 2 μB, so that energy may include the slab's own magnetism.", "On PET-MAD 83 of 112 starts of AlH3(N(CH3)3)* broke up, so it may split as it lands. Its state is only the lowest that stayed whole.", "The top has a moment in r²SCAN+rVV10 that differs from rev-vdW-DF2's by over 2 μB, so that energy may include the slab's own magnetism.", "The layer alone has a moment in r²SCAN+rVV10 that differs from rev-vdW-DF2's by over 2 μB, so that energy may include the slab's own magnetism."]}, "run_times": ["a search for a fragment's layers with the learned potential PET-MAD (84 atoms): 1,214 s on 16 vCPUs (AMD EPYC).", "anneals by molecular dynamics, and relaxations with a learned potential, and not DFT (76 atoms): 94 s on one shared H100.", "relaxations with a learned potential, and not DFT (76 atoms): 1 s on one shared H100.", "rev-vdW-DF2 relaxation of a slab in our DFT code, 5 runs (76 atoms): 65 to 203 s each on 16 vCPUs (AMD EPYC, Intel Xeon).", "rev-vdW-DF2 single point on a slab in our DFT code, with a search for lower electronic states, 4 runs (76 to 93 atoms): 24 to 715 s each on 16 vCPUs (AMD EPYC, Intel Xeon).", "a search for a fragment's poses with the learned potential PET-MAD (93 atoms): 1,665 s on 16 vCPUs (AMD EPYC).", "a search for a step's saddles with the learned potential PET-MAD (93 atoms): 1,616 s on 16 vCPUs (AMD EPYC).", "rev-vdW-DF2 search for a saddle and its ends in our DFT code, with the learned potential PET-MAD choosing the steps (93 atoms): 775 s on 16 vCPUs (AMD EPYC).", "r²SCAN+rVV10 single point on a slab in our DFT code, with a search for lower electronic states, 4 runs (76 to 93 atoms): 164 to 2,993 s each on 16 vCPUs (AMD EPYC, Intel Xeon).", "optB88-vdW single point on a slab in our DFT code, with a search for lower electronic states, 2 runs (76 to 93 atoms): 48 to 74 s each on 16 vCPUs (AMD EPYC).", "RPBE single point on a slab in our DFT code, with a search for lower electronic states, 2 runs (76 to 93 atoms): 55 to 60 s each on 16 vCPUs (AMD EPYC, Intel Xeon).", "rev-vdW-DF2 force constants of an adsorbate by finite differences in our DFT code, 3 runs (93 atoms): 475 to 772 s each on 16 vCPUs (AMD EPYC, Intel Xeon)."]}